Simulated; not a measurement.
{"formula": "CsHg2", "space_group": "Imma", "property": "plasma frequency and Fermi velocity", "method": {"name": "r²SCAN", "program": "Our DFT code and BoltzTraP2 26.3.1", "known_error": "In our tests on 28 metals, its plasma frequencies missed the measured ones by 13% in the median and were mostly too high, most of all in the magnets Fe and FeSn, at 1.7 and 2.6 times the measured."}, "notes": ["BoltzTraP2 interpolated the bands from 2902 irreducible k-points. The sums over the Fermi surface are at 300 K, without spin–orbit coupling. The plasma frequency is Drude's, unscreened. All electrons are taken to have one mean free path λ, which isn't calculated. Correlations that make electrons heavier are left out."], "structure": {"cell": {"a": 5.642, "b": 8.744, "c": 9.32}, "sites": [["Cs", "4e", 0, 0.25, 0.0572], ["Hg", "8h", 0, 0.0716, 0.6686]], "relaxed_in": "r²SCAN", "starting_structure": "a calculated one from the Materials Project"}, "values": {"plasma_frequency_eV": 2.72, "rms_fermi_velocity_1e5_m_per_s": 4.16, "resistivity_times_mean_free_path_1e-16_ohm_m2": 30.2, "lowest_plasma_frequency_eV": 2.47, "highest_plasma_frequency_eV": 2.99, "resistivity_times_mean_free_path_along_best_axis_1e-16_ohm_m2": 25.3, "resistivity_times_mean_free_path_along_worst_axis_1e-16_ohm_m2": 35.8}, "ground_state": {"method": "r²SCAN", "program": "our DFT code", "energy_above_hull_meV_per_atom": 0, "magnetic_order": "none"}, "notes_on_the_results": {"notes": ["The plasma frequency is 2.99 eV along a, 2.67 along b and 2.47 along c, with a root mean square of 2.72. On their own k-mesh, these sums have 0.62 states per eV and atom at the Fermi level.", "The resistivity times λ is 25.3 × 10⁻¹⁶ Ω m² along a, 31.3 along b and 35.8 along c, with a harmonic mean of 30.2.", "The remaining notes are on the crystal's structure and ground state.", "An estimate puts this formula's other structure higher. It rests on a stored DFT result in VASP's r²SCAN, shifted by a fit to the scale of our DFT code's r²SCAN. Only the shift depends on a structure that a learned potential relaxed."]}, "run_times": {"this_property": ["Our DFT code, r²SCAN single point with band energies (6 atoms, 180 k-points, bands at 71 k-points): 18 s on 4 vCPUs (AMD EPYC).", "Our DFT code, r²SCAN single point with band energies, 8 runs (6 atoms, 180 k-points): from 10 s (bands at 163 k-points) to 52 s (bands at 2,902 k-points) on 16 vCPUs (AMD EPYC), summing to 2.5 min.", "BoltzTraP2, band interpolation and Boltzmann transport, 5 runs (6 atoms): from 3 s (3 bands, 71 irreducible k-points) to 46 s (4 bands, 2,902 irreducible k-points) on 4 vCPUs (Intel Xeon), summing to 63 s.", "Together these used 46 vCPU-minutes."]}}